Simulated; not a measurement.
{"formula": "Pa2Os3Si", "space_group": "R-3m", "property": "electric field gradients and quadrupole couplings", "method": {"name": "r²SCAN", "program": "dft", "known_error": "These runs use's own PAW data, which differ from the ground state's."}, "notes": ["The gradients are for atoms at rest. Vzz is the tensor's principal value of largest size. A coupling is the size of eQVzz/h, for the isotope's tabulated quadrupole moment Q (Stone, IAEA, INDC(NDS)-0833, 2021).", "Spin–orbit coupling is left out, which can move the gradients at and beside Pa and Os. In our tests it moved some heavy elements' by next to nothing, and Bi's in Bi₂Se₃ by over half.", "We haven't compared a gradient at Os with measurement, so the known error doesn't cover it.", "The remaining notes are on the crystal's structure and ground state.", "Few compounds of Pa have been made, so a missing competing phase is likelier than usual.", "DFT can miss strong correlation in the 5f bands of protactinium, so the real states at the Fermi level may be quite different."], "caution": "Some of these results are doubtful; see the notes after them.", "structure": {"cell": {"a": 5.601, "c": 11.507}, "sites": [["Pa", "6c", 0, 0, 0.3756], ["Os", "9d", 0.5, 0, 0.5], ["Si", "3a", 0, 0, 0]], "relaxed_in": "r²SCAN", "starting_structure": "a calculated one from the Alexandria database"}, "values": {"sites": {"Pa": {"Vzz_1e21_V_per_m2": null}, "Os": {"Vzz_1e21_V_per_m2": 26.3, "asymmetry": 0.48, "Vzz_axis": "at 51° to its shortest bond (to Si)", "isotope": "189Os", "quadrupole_coupling_size_MHz": 546, "highest_NQR_line_MHz": 283}, "Si": {"Vzz_1e21_V_per_m2": -1.95, "asymmetry": 0.0}}}, "ground_state": {"method": "r²SCAN", "program": "dft", "energy_above_hull_meV_per_atom": 22, "magnetic_order": "none"}, "notes_on_the_results": {"notes": ["In 10²¹ V/m², Vzz comes out as +45.2 (asymmetry 0.00) at Pa. That isn't given as a value, since the f shell may be partly filled, and this calculation can't be relied on for which of its orbitals are filled.", "By Löwdin's projections in the DFT code, Os's d orbitals hold 6.98 electrons, and dxy + dx²−y² − (dxz + dyz)/2 − dz² is −0.13, with z along the axis of Vzz. These counts move charge from anions to cations, so they compare only between sites with like neighbours, and to about 0.03 electron. A positive imbalance makes Vzz more positive, but uneven p orbitals, which aren't counted, often outweigh it.", "At Si, a coarser mesh of k-points may change the gradient by up to a quarter, or by 0.04 × 10²¹ V/m² where it is small."]}, "run_times": {"this_property": ["r²SCAN single point with electric field gradients (6 atoms, 16×16×16 k-mesh): 2.5 min on 4 vCPUs (Intel Xeon).", "r²SCAN single point with electric field gradients on a coarser k-mesh as a check (6 atoms, 13×13×13 k-mesh): 19 s on 4 vCPUs (Intel Xeon).", "r²SCAN single point (6 atoms, 10×10×10 k-mesh): 45 s on 4 vCPUs (Intel Xeon).", "Together these used 14 vCPU-minutes."]}}